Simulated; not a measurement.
{"formula": "Sr2Ca2BiSbO", "space_group": "I4mm", "property": "lattice thermal conductivity", "of": {"temperature_K": 300}, "method": {"name": "the phonons' Boltzmann equation with three-phonon, four-phonon and isotope scattering, and wave-like tunnelling between branches, on forces from r²SCAN+rVV10", "program": "Our DFT code, phono3py 4.13 and FourPhonon 1.3, with our own scripts for the force constants", "known_error": "In our test of r²SCAN near 300 K on 44 crystals that are bonded in three dimensions, it lay typically 13% above single crystals' measured values and 50% above polycrystals', and one in ten was off by a factor of 2."}, "notes": ["Bi and Sb are ordered here on sites with like surroundings, over which a real sample may mix them at random. The conductivity is the ordered model's. Scattering by disorder is left out, so the disordered alloy's may be several times lower, above all where it mixes unlike masses.", "The conductivity is a mean over directions, for the perfect lattice as it is at 0 K, whether or not that survives to this temperature.", "The force constants were fitted to the forces in 148 randomly displaced supercells, with Born charges found by perturbation theory in our DFT code with r²SCAN.", "The strongest bonds set the cubic forces' share, which says little of a loosely held atom.", "The carriers' medians are weighted by the heat that each mode carries, and that of the free path needn't be the product of the other two. These medians follow whichever modes still carry the heat, so more scattering can raise them.", "The carriers' speed along a direction is only its part that way, and the figures that name no direction are of the mean.", "Branches are counted from the lowest at each wavevector.", "The phonons' mesh has 2,250 wavevectors, and a listed mode's share of the heat is that of all its equivalent wavevectors together. The modes nearest Γ also stand for the longer waves that the mesh misses, so their shares, and those of the lowest frequencies, depend on the mesh.", "Tunnelling between branches is in the conductivity, and is left out of the shares of the heat and of the medians.", "An element's sites are numbered in the order in which the structure lists them.", "Wavevectors q are in the reciprocal axes of the conventional cell.", "The vibrations are calculated without spin–orbit coupling, which can shift them with such heavy atoms.", "The remaining notes are on the crystal's structure and ground state.", "Without spin–orbit coupling, the gap in r²SCAN+rVV10 of a compound of Pb, Bi or Po can be far wider than the real one, as it is in PbTe and Bi₂Te₃.", "With spin–orbit coupling a gap in r²SCAN+rVV10 is usually too narrow, so it needn't be nearer the real one than the gap without."], "values": {"conductivity_W_per_m_K": 3.4, "conductivity_by_axis_W_per_m_K": {"a": 4.2, "b": 4.2, "c": 1.8}, "isotopically_pure_conductivity_W_per_m_K": 3.4, "conductivity_in_100_nm_grains_W_per_m_K": 2.2, "conductivity_by_axis_within_one_100_nm_grain_W_per_m_K": {"a": 2.9, "b": 2.9, "c": 0.8}, "frequency_below_which_heat_is_carried_in_100_nm_grains_cm-1": {"50%": 61, "90%": 215}, "percent_of_heat_by_the_lowest_three_branches_in_100_nm_grains": 54, "lattice_thermal_diffusivity_mm2_per_s": 2.4, "isochoric_heat_capacity_MJ_per_m3_K": 1.41, "heat_carriers": {"median_free_path_nm": 38, "median_speed_km_per_s": 2.3, "median_lifetime_ps": 16, "percent_of_heat_capacity_that_carries_half_the_heat": 1.2}, "heat_carriers_along_the_best_direction": {"median_speed_km_per_s": 2.0, "median_lifetime_ps": 14, "percent_of_heat_capacity_that_carries_half_the_heat": 0.95}, "heat_carriers_along_the_worst_direction": {"median_speed_km_per_s": 2.1, "median_lifetime_ps": 42, "percent_of_heat_capacity_that_carries_half_the_heat": 0.08}, "frequency_below_which_heat_is_carried_cm-1": {"50%": 44, "90%": 186}, "percent_of_heat_by_frequency_cm-1": {"0 to 25": 29, "25 to 50": 29, "50 to 75": 14, "75 to 100": 5, "100 to 125": 4, "125 to 150": 3, "150 to 175": 4, "175 to 200": 4, "200 to 225": 3, "225 to 250": 1, "over 250": 5}, "percent_of_heat_by_branch": {"1": 27, "2": 24, "3": 18, "4": 3, "5": 3, "6": 1, "7 to 21": 24}, "modes_that_carry_the_most_heat": [{"branch": 1, "at": "q = (1/15, 0, 0)", "equivalent_wavevectors": 4, "frequency_cm-1": 11, "speed_km_per_s": 2.4, "lifetime_ps": 380, "percent_of_heat": 4.9}, {"branch": 3, "at": "q = (1/15, 0, 0)", "equivalent_wavevectors": 4, "frequency_cm-1": 20, "speed_km_per_s": 4.2, "lifetime_ps": 77, "percent_of_heat": 3.1}, {"branch": 3, "at": "q = (1/15, 0, 1/5)", "equivalent_wavevectors": 8, "frequency_cm-1": 25, "speed_km_per_s": 3.9, "lifetime_ps": 54, "percent_of_heat": 3.0}, {"branch": 2, "at": "q = (0, 0, 1/5)", "equivalent_wavevectors": 2, "frequency_cm-1": 9, "speed_km_per_s": 2.2, "lifetime_ps": 620, "percent_of_heat": 2.8}, {"branch": 1, "at": "q = (0, 0, 1/5)", "equivalent_wavevectors": 2, "frequency_cm-1": 9, "speed_km_per_s": 2.2, "lifetime_ps": 620, "percent_of_heat": 2.8}, {"branch": 3, "at": "q = (1/15, 1/15, 1/5)", "equivalent_wavevectors": 8, "frequency_cm-1": 33, "speed_km_per_s": 4.1, "lifetime_ps": 31, "percent_of_heat": 1.7}, {"branch": 1, "at": "q = (1/15, 1/15, 1/5)", "equivalent_wavevectors": 8, "frequency_cm-1": 19, "speed_km_per_s": 2.4, "lifetime_ps": 85, "percent_of_heat": 1.6}, {"branch": 3, "at": "q = (2/15, 1/15, 1/5)", "equivalent_wavevectors": 16, "frequency_cm-1": 47, "speed_km_per_s": 3.6, "lifetime_ps": 20, "percent_of_heat": 1.4}], "heat_capacity_weighted_anharmonic_linewidth_percent_of_frequency": 2.6, "cubic_forces_at_classical_thermal_displacements_percent_of_harmonic": 16, "four_phonon_percent_of_heat_carrying_phonons_scattering": 12, "tunnelling_percent_of_conductivity": 3}, "structure": {"cell": {"a": 4.792, "c": 16.982}, "sites": [["Sr", "2a", 0, 0, 0], ["Sr", "2a", 0, 0, 0.3298], ["Ca", "4b", 0, 0.5, 0.1621], ["Bi", "2a", 0, 0, 0.798], ["Sb", "2a", 0, 0, 0.5299], ["O", "2a", 0, 0, 0.1606]], "relaxed_in": "r²SCAN+rVV10", "starting_structure": "a calculated one from the Open Quantum Materials Database"}, "ground_state": {"method": "r²SCAN+rVV10", "program": "our DFT code", "energy_above_hull_meV_per_atom": 1, "magnetic_order": "none"}, "repeats": [{"of": "the phonons' Boltzmann equation", "report": ["Lattice thermal conductivity at 300 K: 3.42 W/(m K), as a mean over directions. phono3py solved the phonons' Boltzmann equation with three-phonon and isotope scattering, and FourPhonon's rates of four-phonon scattering. The force constants were fitted to the forces of VASP's r²SCAN+rVV10 in 148 randomly displaced supercells, with Born charges found by perturbation theory in our DFT code with r²SCAN. VASP repeated the displaced supercells, on our DFT code's structure, and its restoring forces differ by 0.6%. The whole fit was made again, to its forces alone.", "It is 4.23 in the plane of a and b, and 1.79 along c.", "The heat capacity is 1.41 MJ/(m³ K). In displacements as large as classical thermal motion's, the cubic forces are 16% of the harmonic ones. The strongest bonds set that figure, which says little of a loosely held atom. Over all the modes, most of which carry little heat, the phonons' widths are on average 2.6% of their frequencies. Four-phonon collisions make 12% of the scattering of those that carry the heat.", "Half of the heat is carried by phonons below 44 cm⁻¹, and nine tenths below 186, in a spectrum that reaches 376. Half is carried by free paths of over 38 nm, in modes that hold 1.2% of the heat capacity. Half is carried by phonons that are faster than 2.3 km/s, and half by those that live longer than 17 ps. These medians follow whichever modes still carry the heat, so more scattering can raise them. Those figures are of the mean over directions. In the worst one, half of the heat is carried by modes that hold 0.08% of the heat capacity, and the carriers' velocities have a median component that way of 2.1 km/s, and their lifetimes a median of 42 ps. In the best, those are 0.95%, 2.0 km/s and 15 ps.", "It would be 17% higher without four-phonon scattering, 1% higher with one isotope of each element, and 1% lower by relaxation times, which treat every collision as resisting the flow. Tunnelling between modes gives 3% of it, or 0.12 W/(m K), which is left out of the shares of the heat above. Our own correction for the longest sound waves, which phono3py's mesh samples poorly, gives 10% of it. In grains of 100 nm, whose walls scatter every phonon, it is 2.23 W/(m K), or 65% as much. That includes 0.12 W/(m K) of tunnelling, which was calculated again with the walls' scattering added to the modes' widths. Tunnelling isn't calculated again for the mean values without four-phonon scattering and with one isotope of each element, but is held at 0.12 W/(m K).", "Any Born charges are our DFT code's, and the same programs solved the Boltzmann equation for both."], "run_times": {"this_calculation": ["phono3py and FourPhonon, phonon Boltzmann transport with three-phonon scattering and randomly sampled four-phonon processes, after a fit of force constants to given forces (7 atoms, 2,250 three-phonon q-points): 5.2 min on 16 vCPUs (AMD EPYC)."]}}], "notes_on_the_results": {"notes": ["The conductivity would be 17% higher without four-phonon scattering, and 1% lower in the relaxation-time approximation.", "Our own correction for the longest sound waves, which phono3py's mesh samples poorly, gives 10% of the conductivity.", "The grains' walls are taken to scatter every phonon. The conductivity in grains includes 0.12 W/(m K) of tunnelling, which was calculated again with the walls' scattering added to the modes' widths. The values by axis within one grain include tunnelling.", "Tunnelling isn't calculated again for the mean values without four-phonon scattering and with one isotope of each element, but is held at 0.12 W/(m K).", "By the fitted force constants, the lowest optical mode at Γ is 66 cm⁻¹, moving the atoms mostly perpendicular to c, with 39% of its kinetic energy on Bi, 31% on Sb and 29% on Sr (21% on Sr1); and the lowest mode of the waves that double the cell, at the zone-boundary point q = (0, 0, 1), is 33 cm⁻¹, moving the atoms mostly perpendicular to c, with 44% of its kinetic energy on Bi, 22% on Sr (13% on Sr2), 18% on Sb and 13% on Ca. Under 40 cm⁻¹ the fit can be off by tens of cm⁻¹, and can hide a weak instability. A mode can be low because its atoms are heavy, so these shares needn't show which atom is held most loosely.", "A separate calculation of its harmonic spectrum, by frozen waves, found no imaginary mode at its own wavevectors."]}, "run_times": {"this_property": ["Our DFT code, r²SCAN+rVV10 single point, 84 runs: from 9 s (35 atoms, 6 k-points) to 36 s (35 atoms, 3×3×3 k-mesh) on 16 vCPUs (AMD EPYC), summing to 19 min.", "Our DFT code, r²SCAN+rVV10 single point, 68 runs: from 15 s (21 atoms, 12 k-points) to 35 s (28 atoms, 2×2×2 k-mesh) on 4 vCPUs (AMD EPYC), summing to 29 min.", "Our DFT code, r²SCAN DFPT permittivity and Born charges with their ground state (7 atoms, 147 k-points, 1,176-point k-mesh for the density and further k-points of its own for the field's response): 71 s on 16 vCPUs (AMD EPYC).", "phono3py and FourPhonon, phonon Boltzmann transport with three-phonon scattering and randomly sampled four-phonon processes, after a fit of force constants to given forces (7 atoms, 2,250 three-phonon q-points): 3.1 min on 16 vCPUs (Intel Xeon)."]}}